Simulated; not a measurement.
{"material": "amorphous SiO₂/largely crystalline HfO₂ with an oxide layer of 50% Be and 50% Ti", "family": "dipole layers between amorphous silica and largely crystalline hafnia", "design": {"dopant": "Ti", "codopant": "Be", "share": 50}, "added_cations_1e14_per_cm2": {"Be": 3.63, "Ti": 3.63}, "method": "Learned potentials made this structure. NEP89 quenched the two films, and PET-MAD relaxed them, and then, with every mass set to 25 u, melted the middle of the stack at 5000 K, held it at 3200 K for 4.5 ps, cooled it to 1400 K in 9 ps and then to 100 K, and relaxed it. r²SCAN at 500 eV (PAW, Γ point, dipole correction) then relaxed it for up to 12 steps, towards 0.12 eV/Å. Atoms tagged 0 stayed where the potentials put them, and those tagged 2 moved as one body. The undoped stacks' and crystalline oxides' values were calculated beforehand in the DFT code, with the same PAW files. A threshold shift is the vacuum step of a blank, which is the same stack with a layer of HfO₂, less this stack's.", "check_against_measurements": "This method missed its check: for six elements, differences between mean shifts were 0.32 V off, where 0.25 was allowed and predicting no change gives 0.44. That supports a large change's direction, and not its size. The other quantities are unchecked. No measured shift was compared for Be. Measured with Ti alone, in other stacks: about +0.25 V for 1 nm of its oxide (Maeng et al., Applied Physics Letters 96, 082905, 2010).", "limits": "There is no silicon channel, gate metal or fixed charge, and the layer was put at the interface by hand. The potentials have no explicit long-range electrostatics. PET-MAD's energies favour large dipoles more than r²SCAN's do, so it probably exaggerates differences between layers. The slab's free faces can set its gap. The melt's height is fixed by an assumed volume for each oxide, which the added thickness mostly repeats.", "note": "This is one small glass. Its step scatters from glass to glass by 0.6 to 1.2 V, depending on the layer, so only the mean of many is a prediction. A state's shares are as the DFT code divides it among the atoms, and another division would give other shares.", "zero_of_the_shifts": "The blank only adds HfO₂ to HfO₂, which should shift nothing, yet its vacuum step lies 0.26 ± 0.05 V from that of the stack with no layer, for an unknown cause. So the zero of these shifts is unsure by about that much, and those from the blank were mostly more negative than the measured ones.", "threshold_shift_of_all_cells_V": {"mean": 0.081, "standard_error": 0.068, "cells": 128, "mean_from_the_stack_with_no_layer": 0.345}, "r2SCAN": {"vacuum_step_hafnia_less_silica_eV": -2.307, "slab_gap_eV": 2.081, "highest_filled_state_shares": {"O": 0.94, "Si": 0.05, "Hf": 0.0, "Be": 0.01, "Ti": 0.0}, "lowest_empty_state_shares": {"O": 0.2, "Si": 0.0, "Hf": 0.05, "Be": 0.0, "Ti": 0.75}, "threshold_shift_V": 0.485, "largest_force_left_eV_per_angstrom": 0.315, "dopants": {"Be": {"effective_coordination_number": 3.16, "oxygen_bond_angstrom": 1.569, "share_of_its_oxygens_on_Si": 0.58, "share_of_its_oxygens_on_Hf": 0.42}, "Ti": {"effective_coordination_number": 4.15, "oxygen_bond_angstrom": 1.849, "share_of_its_oxygens_on_Si": 0.33, "share_of_its_oxygens_on_Hf": 0.53}}, "Si_O_Si_bridges": 41, "oxygens_on_one_Si": 13, "O_O_bonds": 0}, "structure_from_the_learned_potentials": {"cell_angstrom": [10.5, 10.5, 28.0], "elements": "O O Si O O O O O O Si Si Si Si O O Si O Si O O O Si Si O O Si O O Si O O O O Si O Si Si O O Si O O O O O O O O Si O O O Si O O O O Si Si Si Si O Si Si O O O O O Si O O Hf O O Hf O Hf Hf O O O Hf Hf O O Hf O Hf O Hf O O O Hf O Hf O O O O O Hf O O O O O O O O O O O O O O O O Hf O O Hf Hf O O O Hf O O Hf Hf O O O Hf O O Hf Hf O Hf Hf Hf Be Ti O O Be O O O O Be Ti Ti O O O O O Ti Be O", "tags": "11001001010010001110111011101010100111100110100101100101011000010011101021212121212121112222221211111221222211121111211111121122221122221221212211111111111111111111", "positions_angstrom": [[1.428, 7.905, 17.117], [4.232, 8.485, 9.816], [0.344, 5.976, 6.126], [9.718, 9.804, 5.314], [4.176, 2.512, 10.159], [4.152, 6.838, 7.813], [7.251, 0.693, 5.199], [0.116, 5.296, 9.993], [0.529, 8.757, 7.433], [7.329, 0.178, 11.275], [0.458, 9.596, 8.805], [3.5, 6.407, 6.386], [4.387, 5.271, 11.637], [6.832, 5.11, 6.676], [0.654, 3.058, 7.857], [5.507, 4.121, 6.544], [6.915, 10.428, 9.704], [9.23, 8.409, 11.058], [8.011, 5.553, 9.077], [6.113, 8.684, 7.818], [1.517, 2.446, 10.213], [5.494, 3.356, 9.632], [8.969, 5.42, 10.393], [4.323, 5.068, 5.929], [0.083, 8.526, 11.969], [1.286, 9.549, 11.584], [5.292, 4.813, 10.417], [5.189, 3.599, 8.052], [0.348, 2.105, 9.121], [5.562, 2.706, 5.672], [8.544, 4.222, 11.314], [8.28, 10.356, 7.402], [6.115, 0.479, 12.345], [6.818, 10.139, 8.085], [4.544, 0.043, 5.282], [2.798, 1.914, 14.001], [2.844, 2.839, 10.949], [8.456, 1.295, 11.791], [9.619, 9.029, 9.59], [5.759, 1.071, 5.836], [3.595, 9.379, 7.433], [1.194, 2.81, 16.946], [6.824, 2.654, 10.058], [9.48, 6.137, 7.055], [2.77, 4.579, 11.126], [8.721, 3.647, 7.406], [3.735, 7.748, 5.424], [1.589, 9.472, 9.97], [0.486, 8.895, 5.799], [9.431, 2.272, 9.726], [8.804, 6.872, 11.092], [1.92, 6.02, 6.603], [4.563, 8.34, 8.237], [0.781, 4.437, 14.86], [1.916, 9.595, 5.354], [4.278, 6.854, 11.802], [0.292, 7.362, 5.229], [3.324, 7.897, 11.015], [10.18, 4.656, 13.627], [8.717, 0.44, 5.93], [3.476, 9.358, 5.804], [0.119, 4.393, 5.647], [10.071, 3.192, 6.641], [1.296, 5.582, 11.047], [9.642, 1.796, 5.929], [0.574, 0.648, 8.429], [2.747, 8.998, 12.076], [8.014, 9.255, 11.687], [8.652, 0.032, 17.069], [8.234, 5.179, 7.543], [9.818, 3.092, 13.323], [5.866, 0.78, 7.432], [6.694, 5.757, 21.275], [4.873, 2.503, 17.175], [4.946, 6.87, 20.984], [3.207, 6.722, 17.39], [6.693, 4.384, 22.747], [4.913, 3.939, 18.705], [1.447, 3.093, 22.375], [6.773, 8.141, 18.767], [3.196, 4.384, 22.746], [8.424, 2.538, 17.142], [8.446, 8.344, 22.371], [4.883, 4.533, 15.022], [1.448, 9.599, 20.788], [2.056, 6.929, 10.6], [8.393, 4.023, 18.668], [10.183, 2.928, 18.968], [3.194, 5.757, 21.272], [3.195, 9.634, 22.747], [10.196, 0.51, 21.271], [10.195, 4.387, 22.748], [3.196, 1.943, 22.801], [6.696, 7.193, 22.8], [1.479, 9.332, 18.654], [1.447, 4.348, 20.791], [6.685, 6.556, 17.281], [8.52, 5.462, 17.26], [4.692, 4.695, 13.077], [6.66, 5.433, 19.068], [4.948, 7.76, 17.116], [8.444, 4.348, 20.792], [8.446, 3.093, 22.374], [1.601, 0.343, 17.274], [10.196, 1.945, 22.799], [3.195, 7.193, 22.797], [4.946, 1.622, 20.984], [10.196, 7.196, 22.799], [6.747, 0.205, 19.002], [3.2, 8.22, 18.902], [6.696, 0.207, 15.391], [8.444, 9.598, 20.787], [1.252, 1.708, 14.462], [10.209, 0.23, 19.123], [8.552, 8.001, 16.915], [3.209, 0.242, 19.189], [8.445, 6.873, 20.983], [3.085, 2.845, 18.825], [6.67, 2.891, 18.875], [6.634, 1.411, 17.342], [10.185, 8.192, 18.953], [4.99, 5.179, 17.138], [10.198, 1.495, 17.524], [6.695, 0.508, 21.274], [3.102, 3.189, 15.02], [0.794, 0.487, 12.105], [10.195, 9.636, 22.74], [1.447, 8.344, 22.371], [4.945, 9.595, 20.79], [1.447, 1.625, 20.984], [8.457, 9.289, 18.669], [1.4, 4.069, 18.647], [4.946, 4.346, 20.789], [6.696, 1.943, 22.8], [6.696, 9.634, 22.746], [4.946, 8.341, 22.373], [6.523, 5.866, 15.26], [8.445, 1.624, 20.983], [3.195, 0.508, 21.275], [10.176, 6.76, 17.539], [1.445, 6.873, 20.982], [4.985, 9.198, 18.661], [10.195, 5.759, 21.275], [4.946, 3.092, 22.373], [7.795, 6.452, 14.454], [8.215, 9.514, 15.304], [0.677, 5.377, 12.513], [10.261, 5.485, 19.14], [1.398, 3.032, 15.382], [7.821, 8.058, 14.449], [5.874, 2.746, 14.595], [4.751, 0.119, 17.269], [9.027, 5.626, 14.117], [8.29, 2.801, 10.632], [9.92, 1.303, 13.052], [3.283, 1.296, 17.669], [1.336, 5.452, 17.1], [3.901, 0.764, 14.3], [2.938, 2.32, 12.45], [3.161, 5.437, 19.037], [9.311, 0.102, 14.314], [5.693, 1.057, 14.037], [1.816, 5.288, 15.576], [3.208, 5.88, 15.454]]}, "structure_after_r2SCAN": {"cell_angstrom": [10.5, 10.5, 28.0], "elements": "O O Si O O O O O O Si Si Si Si O O Si O Si O O O Si Si O O Si O O Si O O O O Si O Si Si O O Si O O O O O O O O Si O O O Si O O O O Si Si Si Si O Si Si O O O O O Si O O Hf O O Hf O Hf Hf O O O Hf Hf O O Hf O Hf O Hf O O O Hf O Hf O O O O O Hf O O O O O O O O O O O O O O O O Hf O O Hf Hf O O O Hf O O Hf Hf O O O Hf O O Hf Hf O Hf Hf Hf Be Ti O O Be O O O O Be Ti Ti O O O O O Ti Be O", "tags": "11001001010010001110111011101010100111100110100101100101011000010011101021212121212121112222221211111221222211121111211111121122221122221221212211111111111111111111", "positions_angstrom": [[1.655, 6.844, 17.073], [4.271, 8.434, 9.829], [0.344, 5.976, 6.126], [9.718, 9.804, 5.314], [4.4, 2.452, 10.245], [4.152, 6.838, 7.813], [7.251, 0.693, 5.199], [0.217, 5.168, 10.041], [0.529, 8.757, 7.433], [7.327, -0.0, 11.263], [0.458, 9.596, 8.805], [3.5, 6.407, 6.386], [4.52, 5.203, 11.569], [6.832, 5.11, 6.676], [0.654, 3.058, 7.857], [5.507, 4.121, 6.544], [6.923, 10.372, 9.7], [9.301, 8.356, 11.067], [8.096, 5.544, 9.093], [6.113, 8.684, 7.818], [1.753, 2.392, 10.088], [5.614, 3.348, 9.588], [9.067, 5.366, 10.395], [4.323, 5.068, 5.929], [0.14, 8.549, 11.984], [1.368, 9.493, 11.497], [5.425, 4.822, 10.328], [5.189, 3.599, 8.052], [0.461, 2.104, 9.136], [5.562, 2.706, 5.672], [8.557, 4.206, 11.319], [8.28, 10.356, 7.402], [6.067, 0.243, 12.281], [6.818, 10.139, 8.085], [4.544, 0.043, 5.282], [2.845, 1.706, 13.961], [3.013, 2.747, 10.941], [8.451, 1.078, 11.792], [9.632, 9.043, 9.62], [5.759, 1.071, 5.836], [3.595, 9.379, 7.433], [1.014, 1.958, 16.782], [6.99, 2.663, 9.872], [9.48, 6.137, 7.055], [2.913, 4.489, 11.097], [8.721, 3.647, 7.406], [3.735, 7.748, 5.424], [1.638, 9.354, 9.892], [0.486, 8.895, 5.799], [9.639, 2.29, 9.926], [8.996, 6.801, 11.116], [1.92, 6.02, 6.603], [4.563, 8.34, 8.237], [0.858, 4.015, 14.923], [1.916, 9.595, 5.354], [4.367, 6.775, 11.819], [0.292, 7.362, 5.229], [3.399, 7.81, 11.033], [10.372, 4.424, 13.642], [8.717, 0.44, 5.93], [3.476, 9.358, 5.804], [0.119, 4.393, 5.647], [10.071, 3.192, 6.641], [1.418, 5.444, 11.073], [9.642, 1.796, 5.929], [0.574, 0.648, 8.429], [2.805, 8.947, 12.046], [7.997, 9.074, 11.686], [8.85, -1.128, 16.854], [8.234, 5.179, 7.543], [9.897, 2.926, 13.217], [5.866, 0.78, 7.432], [6.955, 4.57, 21.213], [5.087, 1.366, 17.117], [5.206, 5.684, 20.922], [3.445, 5.687, 17.427], [6.953, 3.197, 22.686], [5.118, 2.874, 18.58], [1.707, 1.906, 22.314], [7.046, 7.006, 18.856], [3.456, 3.198, 22.684], [8.622, 1.382, 17.139], [8.706, 7.157, 22.309], [5.163, 4.208, 14.851], [1.708, 8.412, 20.727], [2.118, 6.835, 10.672], [8.629, 2.864, 18.623], [10.423, 1.729, 18.985], [3.454, 4.57, 21.211], [3.455, 8.447, 22.685], [10.456, -0.676, 21.209], [10.456, 3.2, 22.686], [3.456, 0.756, 22.74], [6.956, 6.006, 22.738], [1.686, 8.233, 18.573], [1.707, 3.161, 20.73], [7.019, 5.512, 17.344], [8.772, 4.224, 17.183], [4.875, 4.51, 12.935], [6.914, 4.275, 19.04], [5.247, 6.652, 17.213], [8.704, 3.162, 20.731], [8.706, 1.906, 22.313], [1.843, -0.633, 17.218], [10.456, 0.758, 22.738], [3.455, 6.006, 22.736], [5.206, 0.435, 20.923], [10.456, 6.009, 22.737], [7.027, -0.955, 18.956], [3.414, 7.144, 18.887], [6.812, -0.172, 15.253], [8.704, 8.411, 20.725], [1.288, 1.392, 14.27], [10.413, -0.957, 19.01], [8.786, 6.709, 17.039], [3.503, -0.885, 19.118], [8.705, 5.686, 20.922], [3.249, 1.711, 18.626], [6.859, 1.775, 18.84], [6.818, 0.329, 17.366], [10.465, 7.015, 18.891], [5.271, 4.104, 17.011], [10.393, 0.413, 17.458], [6.955, -0.679, 21.213], [3.195, 2.934, 14.994], [0.886, 0.482, 11.857], [10.455, 8.45, 22.679], [1.707, 7.157, 22.31], [5.205, 8.408, 20.728], [1.707, 0.438, 20.922], [8.734, 8.106, 18.577], [1.619, 2.945, 18.575], [5.207, 3.159, 20.728], [6.956, 0.756, 22.739], [6.956, 8.448, 22.684], [5.206, 7.154, 22.312], [6.796, 5.381, 15.237], [8.705, 0.437, 20.922], [3.455, -0.679, 21.214], [10.462, 5.582, 17.421], [1.705, 5.686, 20.921], [5.261, 8.076, 18.645], [10.455, 4.572, 21.214], [5.207, 1.905, 22.311], [8.021, 6.135, 14.535], [8.369, 9.296, 14.99], [0.885, 5.148, 12.564], [10.519, 4.325, 19.043], [0.998, 2.465, 15.337], [8.011, 7.704, 14.448], [5.974, 2.398, 14.397], [5.055, -1.045, 17.188], [9.299, 5.413, 14.225], [8.362, 2.856, 10.543], [9.992, 1.162, 12.847], [3.589, 0.127, 17.584], [1.824, 4.341, 17.108], [3.889, 0.505, 14.296], [3.034, 2.189, 12.436], [3.491, 4.29, 19.045], [9.494, -0.054, 14.173], [5.69, 0.724, 13.99], [2.354, 4.269, 15.428], [3.494, 5.356, 15.405]]}, "run_times": ["melt and quench of 2 cells with the learned potential PET-MAD, 64 runs (164 atoms): 2,217 to 6,527 s each on 4 vCPUs (AMD EPYC, Intel Xeon).", "r²SCAN relaxation, 128 runs (164 atoms): 104 to 839 s each on 16 vCPUs (AMD EPYC, Intel Xeon).", "HSE06 single point, 4 runs (164 atoms): 380 to 562 s each on 16 vCPUs (AMD EPYC)."]}